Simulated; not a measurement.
{"formula": "SbBO3", "space_group": "P-1", "property": "band gap", "method": {"name": "HSE06, without phonons or spin–orbit coupling, but for the values that name the coupling", "program": "dft", "known_error": "In our tests on 31 oxides and halides of Zn, Cd, Ga, In, Ge, Sn or Sb, HSE06's gap was nearly always narrower than the measured one, by 0.55 eV on average."}, "notes": ["HSE06's band edges were sought on its k-mesh, at points where the ground state's bands lie at or near their edges, and where its own levels pointed to a narrower gap. So a place that symmetry doesn't fix is usually taken from those bands, and is only rough.", "The change that spin–orbit coupling makes to the gap is from HSE06 made self-consistent with it.", "Coordinates of k are in the reciprocal axes of the conventional cell."], "caution": "The crystal's structure or ground state is in some doubt; see the notes after the results.", "structure": {"cell": {"a": 4.759, "b": 6.378, "c": 6.175, "alpha": 90.38, "beta": 78.74, "gamma": 46.13}, "sites": [["Sb", "2i", -0.1489, 0.3978, 0.2445], ["B", "2i", 0.2452, 0.0095, 0.788], ["O", "2i", 0.0299, 0.9985, 0.2237], ["O", "2i", 0.1091, 0.2647, 0.9069], ["O", "2i", 0.3506, 0.2282, 0.3206]], "relaxed_in": "r²SCAN+rVV10", "starting_structure": "a calculated one from the Materials Project"}, "values": {"band_gap_eV": 3.96, "gap_type": "indirect", "valence_top_at": "zone-boundary point k = (0, 0.5, 0)", "conduction_bottom_at": "near k = (0.48, 0.48, 0.43)", "least_direct_gap_eV": 4.23, "least_direct_gap_at": "zone-boundary point k = (0, 0.5, 0)", "band_gap_with_spin_orbit_eV": 3.95, "least_direct_gap_with_spin_orbit_eV": 4.21}, "ground_state": {"method": "r²SCAN+rVV10", "program": "dft", "energy_above_hull_meV_per_atom": 54, "band_gap_eV": 3.15, "band_gap_with_spin_orbit_eV": 3.14, "magnetic_order": "none"}, "notes_on_the_results": {"notes": ["The remaining notes are on the crystal's structure and ground state.", "The crystal's relaxation moved far from the starting structure.", "Another structure of this formula, one built by analogy with a form of BiBO₃, in space group P2_1/c, lies 20 meV per atom below the crystal."]}, "run_times": {"this_property": ["HSE06 single point with band energies, 2 runs (10 atoms): 9 s (48 k-points, bands at 5 k-points) and 9 s (32 k-points, bands at 2 k-points) on 16 vCPUs (Intel Xeon).", "HSE06+SOC single point with band energies (10 atoms, 32 k-points, bands at 2 k-points): 52 s on 16 vCPUs (Intel Xeon).", "Together these used 19 vCPU-minutes."]}}